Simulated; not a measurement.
{"formula": "Ra2CoMoO6", "space_group": "Fm-3m", "property": "electric field gradients and quadrupole couplings", "method": {"name": "r²SCAN+U (U = 2.3 eV on Co and 2.7 eV on Mo)", "program": "dft", "known_error": "In our tests on 74 crystals, none a known magnet or with a U, 83 quadrupole couplings lay typically 10% from the measured ones, but small ones can be far off, and in four salts with nearly degenerate d orbitals Fe's Mössbauer splittings were mostly 1.6 to 3 times too large."}, "notes": ["The gradients are for atoms at rest. Vzz is the tensor's principal value of largest size. A coupling is the size of eQVzz/h, for the isotope's tabulated quadrupole moment Q (Stone, IAEA, INDC(NDS)-0833, 2021).", "We haven't compared a gradient at Ra with measurement, so the known error doesn't cover it.", "The gradients are those of the magnetic state, whose order, uneven filling of the orbitals or slight distortion can give a site a gradient or an asymmetry that the structure's symmetry forbids. Where it makes a site's atoms differ, the largest is given. An NQR line leaves out the hyperfine field of that order, which would split it.", "The values leave out spin–orbit coupling.", "The remaining notes are on the crystal's structure and ground state.", "Nearly all the compounds of Ra from which the hull is built are copies of like elements' compounds, so a missing competing phase is likelier than usual.", "In our tests on oxides, the gap in r²SCAN with a U missed measured ones by 0.5 eV on average, and was about as often too wide as too narrow.", "r²SCAN+U can choose the wrong magnetic order, or give one to a crystal that really has none."], "caution": "The crystal's structure or ground state is in some doubt; see the notes after the results.", "values": {"sites": {"Ra": {"Vzz_1e21_V_per_m2": 0.57, "asymmetry": 0.01}, "Co": {"Vzz_1e21_V_per_m2": 9.01, "asymmetry": 0.0, "isotope": "59Co", "quadrupole_coupling_size_MHz": 91.5, "highest_NQR_line_MHz": 19.6}, "Mo": {"Vzz_1e21_V_per_m2": -0.079, "asymmetry": 0.76, "isotope": "95Mo", "quadrupole_coupling_size_MHz": 0.042, "highest_NQR_line_MHz": 0.012}, "O": {"Vzz_1e21_V_per_m2": 3.59, "asymmetry": 0.08, "Vzz_axis": "along ⟨100⟩ (towards a neighbouring Mo)", "isotope": "17O", "quadrupole_coupling_size_MHz": 2.22, "highest_NQR_line_MHz": 0.666}}}, "structure": {"cell": {"a": 8.226}, "sites": [["Ra", "8c", 0.25, 0.25, 0.25], ["Co", "4a", 0, 0, 0], ["Mo", "4b", 0.5, 0.5, 0.5], ["O", "24e", 0.2646, 0, 0]], "relaxed_in": "r²SCAN+U (U = 2.3 eV on Co and 2.7 eV on Mo)", "starting_structure": "a guess, made by putting other elements into another crystal's structure, with its cell estimated from like compounds, by learned potentials and a fit to DFT's volumes"}, "ground_state": {"method": "r²SCAN+U", "program": "dft", "energy_above_hull_meV_per_atom": 0, "magnetic_order": "antiferromagnetic"}, "notes_on_the_results": {"notes": ["Among the atoms of O, Vzz lies along 3 different directions.", "By Löwdin's projections, O's p orbital along the axis of Vzz holds 1.62 electrons, and the two across it 1.67 each on average. These counts move charge from anions to cations, so they compare only between sites with like neighbours, and to about 0.03 electron. In our tests an imbalance of under 0.2 electron followed the gradient poorly.", "The remaining notes are on the crystal's structure and ground state.", "The electrons with a U may settle in several states, and this is the lowest that a search found in this cell."]}, "run_times": {"this_property": ["r²SCAN+U single point with electric field gradients (20 atoms, 200 k-points, spin-polarised): 52 s on 16 vCPUs (Intel Xeon).", "r²SCAN+U single point (20 atoms, 200 k-points, spin-polarised): 21 s on 16 vCPUs (AMD EPYC).", "Together these used 19 vCPU-minutes."]}}